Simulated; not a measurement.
{"formula": "Pt2RhSn", "space_group": "P4/mmm", "property": "electron–phonon coupling and superconductivity", "method": {"name": "Harmonic phonons and their coupling to the electrons by linear response in PBEsol, with spin–orbit coupling, and then the isotropic Eliashberg equations, with an assumed μ* of 0.13, the conventional value (arXiv:cond-mat/9604124), which we take at the phonons' root mean square energy", "program": "dft", "known_error": "In our tests on 11 heavy superconductors it gave 0.4 to 3.4 times the measured transition temperatures, and typically 0.8 times."}, "notes": ["The mesh of phonons stands for a supercell 12 Å wide. The electrons' smearing of 0.4 eV, with which the phonons were calculated, can hide a weak charge-density wave. For the sums over the Fermi surface, the phonons and their coupling were interpolated onto a much denser mesh.", "A transition temperature of zero means that none was found down to 0.1 K.", "Our own script gets the gap at 0 K, which is Δ and not 2Δ, from the isotropic transition by Mitrović's fit, the coherence length from that gap, and the penetration depth from λ and the plasma energy, as means over directions for a crystal without defects.", "It's in PBEsol since we don't run r²SCAN's linear response with spin–orbit coupling."], "caution": "Some of these results are doubtful; see the notes after them.", "values": {"electron_phonon_coupling_lambda": 0.38, "lambda_by_the_element_that_moves": {"Pt": 0.22, "Rh": 0.08, "Sn": 0.08}, "three_lowest_branches_share_of_lambda_percent": 39, "most_strongly_coupled_share_of_the_zone_that_gives_half_of_lambda_percent": 42, "superconducting_temperature_K": 0.15, "superconducting_temperature_at_other_mu_star_K": {"0.10": 0.4, "0.16": 0}, "superconducting_temperature_anisotropic_K": 0.22, "superconducting_temperature_by_mcmillans_formula_K": 0.17, "superconducting_temperature_by_allen_and_dynes_formula_K": 0.17, "superconducting_gap_meV": 0.022, "london_penetration_depth_nm": 69, "coherence_length_nm": 2000, "sommerfeld_coefficient_with_phonon_enhancement_mJ_per_K2_per_mol_of_formula_units": 9.7, "states_of_both_spins_at_fermi_level_per_eV_per_atom": 0.74, "plasma_energy_eV": 3.4, "root_mean_square_fermi_speed_1e6_m_per_s": 0.3, "coupling_weighted_logarithmic_mean_phonon_energy_meV": 13, "coupling_weighted_root_mean_square_phonon_energy_meV": 14, "lambda_times_mean_square_phonon_energy_meV2": 78, "phonon_energy_below_which_half_of_lambda_lies_meV": 13, "highest_phonon_energy_meV": 26}, "structure": {"cell": {"a": 3.953, "c": 4.057}, "sites": [["Pt", "2e", 0, 0.5, 0.5], ["Rh", "1a", 0, 0, 0], ["Sn", "1c", 0.5, 0.5, 0]], "relaxed_in": "r²SCAN", "starting_structure": "a calculated one from the Open Quantum Materials Database"}, "ground_state": {"method": "r²SCAN", "program": "dft", "energy_above_hull_meV_per_atom": 0, "magnetic_order": "none"}, "notes_on_the_results": {"notes": ["The values aren't for the structure given, but for the one to which it relaxes again in PBEsol without spin–orbit coupling, where its volume is 1.5% smaller.", "The density of states is averaged over much less than 0.1 eV, and a mean over that range differs from it.", "The anisotropic transition temperature is from equations that let the gap vary over the Fermi surface, and follow the density of states away from the Fermi level. At a quarter of that temperature, the middle 90% of the states at the Fermi level have gaps of 0.019 to 0.041 meV, a spread of 69% of their mean. With a transition under 1 K, that spread is unsure, and isn't among the values.", "With an eighth of the points on the mesh for the Fermi surface, λ comes out within 1%, and the transition within 0.1 K. The full mesh's density of states is within 3% of the converged one. The phonons' own mesh wasn't refined. The phonons were calculated directly at none of the wavevectors that would double the primitive cell, so an instability there could be missed.", "The Fermi level lies on a narrow peak, where the density of states is 26% above its mean over about 0.2 eV either way. The smeared phonons don't feel that peak, and scattering would wash it out, so λ may be too high."]}, "run_times": {"this_property": ["PBEsol single point (4 atoms, 128 k-points): 4 s on 4 vCPUs (Intel Xeon).", "PBEsol relaxation, 2 runs (4 atoms): 8 s (588 k-points, 5 steps) and 20 s (3,168 k-points, 4 steps) on 4 vCPUs (Intel Xeon).", "PBEsol+SOC DFPT electron–phonon coupling with its ground state, Boltzmann resistivity and Eliashberg equations (4 atoms, 9×9×9 k-mesh, 3×3×3 q-mesh, 22×22×22 fine k- and q-mesh): 17 min on 60 vCPUs (Intel Xeon).", "Together these used 17 vCPU-hours."]}}